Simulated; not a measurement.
{"formula": "LiAgPdF6", "space_group": "P-31c", "property": "electric field gradients and quadrupole couplings", "method": {"name": "r²SCAN", "program": "dft", "known_error": "In our tests on 74 crystals, 83 quadrupole couplings of various elements lay typically 10% from the measured ones, and within 25% four times in five, though small ones can be far off."}, "notes": ["The gradients are for atoms at rest. Vzz is the tensor's principal value of largest size. A coupling is the size of eQVzz/h, for the isotope's tabulated quadrupole moment Q (Stone, IAEA, INDC(NDS)-0833, 2021).", "The remaining notes are on the crystal's structure and ground state.", "r²SCAN puts Cu's and Ag's filled d levels too high, so such a compound's gap is typically 1 to 2 eV too narrow, and can close."], "values": {"sites": {"Li": {"Vzz_1e21_V_per_m2": -0.015, "asymmetry": 0.0, "Vzz_axis": "along c", "isotope": "7Li", "quadrupole_coupling_size_MHz": 0.015, "highest_NQR_line_MHz": 0.007}, "Ag": {"Vzz_1e21_V_per_m2": -3.09, "asymmetry": 0.0}, "Pd": {"Vzz_1e21_V_per_m2": null}, "F": {"Vzz_1e21_V_per_m2": 20.4, "asymmetry": 0.24}}}, "structure": {"cell": {"a": 5.16, "c": 10.209}, "sites": [["Li", "2c", "1/3", "2/3", 0.25], ["Ag", "2b", 0, 0, 0], ["Pd", "2d", "2/3", "1/3", 0.25], ["F", "12i", 0.0141, 0.3623, 0.6444]], "relaxed_in": "r²SCAN", "starting_structure": "a calculated one from the Alexandria database"}, "ground_state": {"method": "r²SCAN", "program": "dft", "energy_above_hull_meV_per_atom": 1, "magnetic_order": "none"}, "notes_on_the_results": {"notes": ["In 10²¹ V/m², Vzz comes out as −0.97 (asymmetry 0.00) at Pd. That isn't given as a value, since it's what is left of large parts that cancel, on which our codes have disagreed."]}, "run_times": {"this_property": ["r²SCAN single point with electric field gradients (18 atoms, 196 k-points): 26 s on 4 vCPUs (Intel Xeon)."]}}